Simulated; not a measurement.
{"formula": "AgSO3F", "space_group": "P2_1", "property": "dielectric response", "method": {"name": "r²SCAN perturbation theory, at 0 K", "program": "dft", "known_error": "In our tests against measurements, in r²SCAN, electronic permittivities under 5, in transition metals' compounds, were typically 10% off (4 crystals), and static ones under 20 were 4% off (85, mostly measured at room temperature)."}, "notes": ["The indices and the reflectance, at normal incidence, hold well below the gap and above the vibrations, and the polarisability is by Clausius and Mossotti's relation. A single permittivity is a mean over directions, and the single index and the reflectance follow from the mean electronic permittivity. The principal indices are listed lowest first, and the birefringence is their spread.", "Tensors have x along a and y in the plane of a and b, and a Born tensor is that of the atom at its site's listed position, with a row for each direction of the field. An element's sites are numbered in the structure's order.", "The listed frequencies are harmonic, at Γ and transverse, with each degenerate set given once. Stability away from Γ wasn't calculated.", "The static permittivity is for a cell that keeps its shape, so it leaves out any part from a piezoelectric strain.", "The remaining notes are on the crystal's structure and ground state.", "r²SCAN puts Cu's and Ag's filled d levels too high, so such a compound's gap is typically 0.8 to 1.5 eV too narrow, and can close."], "values": {"static_permittivity": 5.96, "electronic_permittivity": 2.64, "ionic_permittivity": 3.32, "refractive_index": 1.62, "principal_refractive_indices": [1.582, 1.63, 1.658], "birefringence": 0.076, "reflectance_below_the_gap": 0.056, "electronic_polarisability_Å3_per_formula_unit": 7.04, "static_permittivity_tensor": [[6.14, 0, -0.2], [0, 5.6, 0], [-0.2, 0, 6.13]], "electronic_permittivity_tensor": [[2.75, 0, -0.02], [0, 2.66, 0], [-0.02, 0, 2.51]], "born_charges_e": [{"site": "Ag1", "mean": 1.39, "tensor": [[1.48, 0.11, 0], [-0.02, 1.48, 0.06], [0, -0.1, 1.22]]}, {"site": "Ag2", "mean": 1.42, "tensor": [[1.42, -0.11, 0], [0.03, 1.51, -0.13], [0.01, 0.04, 1.33]]}, {"site": "S1", "mean": 3.51, "tensor": [[4.11, -0.01, -0.02], [0, 3.06, -0.13], [0.03, -0.18, 3.36]]}, {"site": "S2", "mean": 3.47, "tensor": [[3.77, 0, -0.26], [-0.05, 3.7, 0.01], [-0.42, 0.01, 2.92]]}, {"site": "O1", "mean": -1.36, "tensor": [[-2.03, -0.14, 0.56], [-0.06, -1.0, 0.07], [0.57, 0.14, -1.06]]}, {"site": "O2", "mean": -1.31, "tensor": [[-1.29, -0.51, 0.16], [-0.55, -1.7, 0.26], [0.24, 0.33, -0.96]]}, {"site": "O3", "mean": -1.32, "tensor": [[-1.26, 0.5, 0.13], [0.57, -1.74, -0.27], [0.19, -0.33, -0.96]]}, {"site": "O4", "mean": -1.2, "tensor": [[-0.9, 0, 0.04], [-0.01, -1.26, 0.67], [0, 0.52, -1.43]]}, {"site": "O5", "mean": -1.35, "tensor": [[-2.19, -0.03, 0.15], [-0.05, -1.2, -0.01], [0.18, -0.04, -0.65]]}, {"site": "O6", "mean": -1.37, "tensor": [[-2.0, -0.15, -0.6], [-0.08, -0.98, -0.08], [-0.62, -0.15, -1.13]]}, {"site": "F1", "mean": -0.9, "tensor": [[-0.55, 0, -0.19], [0, -0.52, -0.04], [-0.18, -0.02, -1.63]]}, {"site": "F2", "mean": -0.98, "tensor": [[-0.56, 0.01, 0.03], [0, -1.35, -0.66], [-0.01, -0.64, -1.02]]}], "infrared_active_frequencies_cm-1": [22, 33, 43, 47, 55, 57, 58, 62, 70, 71, 75, 75, 81, 84, 87, 94, 97, 97, 99, 102, 111, 113, 118, 120, 124, 131, 140, 141, 172, 172, 196, 198, 387, 390, 396, 397, 408, 409, 420, 424, 539, 540, 544, 545, 553, 554, 560, 560, 569, 569, 580, 583, 704, 731, 760, 769, 1051, 1051, 1061, 1063, 1199, 1203, 1213, 1219, 1239, 1265, 1291, 1309], "permittivity_that_each_adds": [0.0, 0.0, 0.0, 0.04, 0.18, 0.12, 0.02, 0.02, 0.0, 0.0, 0.32, 0.59, 0.15, 0.0, 0.2, 0.02, 0.04, 0.0, 0.0, 0.24, 0.16, 0.01, 0.01, 0.02, 0.17, 0.23, 0.0, 0.03, 0.14, 0.0, 0.07, 0.0, 0.0, 0.0, 0.0, 0.0, 0.0, 0.0, 0.0, 0.0, 0.01, 0.0, 0.0, 0.01, 0.0, 0.02, 0.02, 0.0, 0.01, 0.03, 0.01, 0.0, 0.06, 0.04, 0.05, 0.0, 0.0, 0.01, 0.01, 0.0, 0.0, 0.02, 0.0, 0.11, 0.05, 0.0, 0.01, 0.02], "other_optical_frequencies_cm-1": [128], "highest_polar_longitudinal_frequency_cm-1": 1328}, "structure": {"cell": {"a": 5.402, "b": 8.205, "c": 7.57, "beta": 94.94}, "sites": [["Ag", "2a", 0.2074, 0, 0.1942], ["Ag", "2a", 0.2076, 0.5253, 0.2227], ["S", "2a", 0.2742, 0.2844, 0.6511], ["S", "2a", 0.3231, 0.7619, 0.8228], ["O", "2a", 0.0593, 0.2676, 0.7523], ["O", "2a", 0.2156, 0.6151, 0.8896], ["O", "2a", 0.2201, 0.9144, 0.8791], ["O", "2a", 0.2632, 0.4164, 0.5261], ["O", "2a", 0.4067, 0.2599, 0.1705], ["O", "2a", 0.488, 0.7646, 0.2457], ["F", "2a", 0.2396, 0.7582, 0.6177], ["F", "2a", 0.2587, 0.1233, 0.5315]], "relaxed_in": "r²SCAN", "starting_structure": "a calculated one from the Materials Project"}, "ground_state": {"method": "r²SCAN", "program": "dft", "energy_above_hull_meV_per_atom": 0, "magnetic_order": "none"}, "notes_on_the_results": {"notes": ["Of the 3.32 that the ions add to the mean permittivity, 0.59 comes from the vibration at 75 cm⁻¹ (kinetic energy 37% Ag, 26% O, 25% F and 12% S) and 0.32 from that at 75 cm⁻¹ (39% Ag, 35% O and 19% F). The lowest vibration that adds 0.1 or more is at 55 cm⁻¹ (69% Ag and 17% O), and adds 0.18. The polar vibrations' mean frequency, weighted by what each adds and taken over inverse squares, is 90 cm⁻¹. That leaves out those under 55 cm⁻¹, which together add only 0.05.", "The lowest optical vibration's kinetic energy is 74% Ag and 14% O, and the highest one's 55% O and 45% S."]}, "run_times": {"this_property": ["r²SCAN DFPT Γ-point phonons, permittivity and Born charges with their ground state (24 atoms, 36 k-points, further k-points of its own for the field's response): 7 s on one H100 GPU."]}}